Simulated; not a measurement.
{"series": "Fluorite oxides with 1 Ca on cation sites and 1 anion vacancy, in a cell of 32 formula units, as a (001) film at -2% strain", "what_changes": "the host", "about": "These values are gathered from the members' own records, and the series may have further members that aren't given here. A pair of members is compared in the methods that have both. The methods disagree on it if two put it in opposite orders, each by more than any stated margin, and it's otherwise too close to tell if one is within that margin. Signs are counted likewise. A percentage is null where the mean size is within the margin. Agreement between methods doesn't show that they're right.", "quantities": [{"quantity": "the monoclinic (P2₁/c) phase's energy over that of the polar phase in the film's named orientation, in meV per formula unit", "methods_and_checks": ["DFT, from structures that the learned potential PET-MAD proposed. Each semilocal functional has its own relaxations, and any other method is a single point on those of r²SCAN+rVV10. A film is a bulk cell, strained from its own composition's stress-free polar phase. This phase takes its lowest orientation on that plane in r²SCAN+rVV10, while the polar one that it's set against isn't turned. The other methods mostly keep that orientation, which needn't be their lowest. The nearest checks against measurements follow, for r²SCAN+rVV10. The tetragonal phase's energy over the monoclinic's at 0 K, against the heats of that change in hot HfO2 and ZrO2: 28% too high on 2 values (mark 30%); the change is 98% off. This missed our marks. Whether the dopants with which one lab found a high remanent polarisation (Y, La, Sr, Ba, Nd, Sm and Er) favour polar over monoclinic HfO2, at 6.25%, more than those with a low one (Al, Ga, In, Mg, Co and Ni): 42 of 42 pairs go the right way. This met our marks. The order within either group wasn't tested. Which way HfO2's phases move with more Y, Sr, Ba, Mg or Ce, against experiment: 5 of 6 go the right way. This met our marks. The wrong one is Mg's."], "members": [{"member": "Hf0.5Zr0.5O2", "r²SCAN+rVV10": -20.6, "r²SCAN": -35.9, "PBEsol": -35.8, "LDA": -22.8, "HSE06": -42.9}, {"member": "HfO2", "r²SCAN+rVV10": -26.9, "r²SCAN": -42.7, "PBEsol": -41.6, "LDA": -30.2, "HSE06": -47.1}, {"member": "ZrO2", "r²SCAN+rVV10": -17.9, "r²SCAN": -32.6, "PBEsol": -33.2, "LDA": -19.2, "HSE06": -40.8}], "agreement": {"margin": 2.0, "all methods": {"on_each_member's_sign": {"agree": 3, "disagree": 0}, "on_each_pair's_order": {"agree": 3, "disagree": 0}}, "r²SCAN against r²SCAN+rVV10": {"on_each_member's_sign": {"agree": 3, "disagree": 0}, "on_each_pair's_order": {"agree": 3, "disagree": 0}, "mean_difference": -15.3, "mean_absolute_difference_as_percent_of_the_mean_size": 70.0, "mean_absolute_difference_in_changes_between_members_as_percent_of_their_mean_size": 12.2}, "PBEsol against r²SCAN+rVV10": {"on_each_member's_sign": {"agree": 3, "disagree": 0}, "on_each_pair's_order": {"agree": 3, "disagree": 0}, "mean_difference": -15.1, "mean_absolute_difference_as_percent_of_the_mean_size": 69.1, "mean_absolute_difference_in_changes_between_members_as_percent_of_their_mean_size": 6.7}, "LDA against r²SCAN+rVV10": {"on_each_member's_sign": {"agree": 3, "disagree": 0}, "on_each_pair's_order": {"agree": 3, "disagree": 0}, "mean_difference": -2.27, "mean_absolute_difference_as_percent_of_the_mean_size": 10.4, "mean_absolute_difference_in_changes_between_members_as_percent_of_their_mean_size": 22.2}, "HSE06 against r²SCAN+rVV10": {"on_each_member's_sign": {"agree": 3, "disagree": 0}, "on_each_pair's_order": {"agree": 3, "disagree": 0}, "mean_difference": -21.8, "mean_absolute_difference_as_percent_of_the_mean_size": 100.0, "mean_absolute_difference_in_changes_between_members_as_percent_of_their_mean_size": 30.0}}}, {"quantity": "the tetragonal (P4₂/nmc) phase's energy over that of the polar phase in the film's named orientation, in meV per formula unit", "methods_and_checks": ["DFT, from structures that the learned potential PET-MAD proposed. Each semilocal functional has its own relaxations, and any other method is a single point on those of r²SCAN+rVV10. A film is a bulk cell, strained from its own composition's stress-free polar phase. This phase takes its lowest orientation on that plane in r²SCAN+rVV10, while the polar one that it's set against isn't turned. The other methods mostly keep that orientation, which needn't be their lowest. The nearest checks against measurements follow, for r²SCAN+rVV10. The tetragonal phase's energy over the monoclinic's at 0 K, against the heats of that change in hot HfO2 and ZrO2: 28% too high on 2 values (mark 30%); the change is 98% off. This missed our marks. Whether the dopants with which one lab found a high remanent polarisation (Y, La, Sr, Ba, Nd, Sm and Er) favour polar over monoclinic HfO2, at 6.25%, more than those with a low one (Al, Ga, In, Mg, Co and Ni): 42 of 42 pairs go the right way. This met our marks. The order within either group wasn't tested. Which way HfO2's phases move with more Y, Sr, Ba, Mg or Ce, against experiment: 5 of 6 go the right way. This met our marks. The wrong one is Mg's."], "members": [{"member": "Hf0.5Zr0.5O2", "r²SCAN+rVV10": 29.0, "r²SCAN": 33.6, "PBEsol": 26.8, "LDA": 11.8, "HSE06": 27.5}, {"member": "HfO2", "r²SCAN+rVV10": 56.5, "r²SCAN": 60.7, "PBEsol": 51.0, "LDA": 39.4, "HSE06": 50.0}, {"member": "ZrO2", "r²SCAN+rVV10": 5.3, "r²SCAN": 11.8, "PBEsol": 4.0, "LDA": -17.6, "HSE06": 11.1}], "agreement": {"margin": 2.0, "all methods": {"on_each_member's_sign": {"agree": 2, "disagree": 1}, "on_each_pair's_order": {"agree": 3, "disagree": 0}}, "r²SCAN against r²SCAN+rVV10": {"on_each_member's_sign": {"agree": 3, "disagree": 0}, "on_each_pair's_order": {"agree": 3, "disagree": 0}, "mean_difference": 5.1, "mean_absolute_difference_as_percent_of_the_mean_size": 16.9, "mean_absolute_difference_in_changes_between_members_as_percent_of_their_mean_size": 4.5}, "PBEsol against r²SCAN+rVV10": {"on_each_member's_sign": {"agree": 3, "disagree": 0}, "on_each_pair's_order": {"agree": 3, "disagree": 0}, "mean_difference": -3.0, "mean_absolute_difference_as_percent_of_the_mean_size": 9.9, "mean_absolute_difference_in_changes_between_members_as_percent_of_their_mean_size": 8.2}, "LDA against r²SCAN+rVV10": {"on_each_member's_sign": {"agree": 2, "disagree": 1}, "on_each_pair's_order": {"agree": 3, "disagree": 0}, "mean_difference": -19.1, "mean_absolute_difference_as_percent_of_the_mean_size": 63.0, "mean_absolute_difference_in_changes_between_members_as_percent_of_their_mean_size": 11.3}, "HSE06 against r²SCAN+rVV10": {"on_each_member's_sign": {"agree": 3, "disagree": 0}, "on_each_pair's_order": {"agree": 3, "disagree": 0}, "mean_difference": -0.733, "mean_absolute_difference_as_percent_of_the_mean_size": 15.2, "mean_absolute_difference_in_changes_between_members_as_percent_of_their_mean_size": 24.0}}}, {"quantity": "the best-oriented polar phase's energy over that of the polar phase in the film's named orientation, in meV per formula unit", "methods_and_checks": ["DFT, from structures that the learned potential PET-MAD proposed. Each semilocal functional has its own relaxations, and any other method is a single point on those of r²SCAN+rVV10. A film is a bulk cell, strained from its own composition's stress-free polar phase. This phase takes its lowest orientation on that plane in r²SCAN+rVV10, while the polar one that it's set against isn't turned. The other methods mostly keep that orientation, which needn't be their lowest. The nearest checks against measurements follow, for r²SCAN+rVV10. The tetragonal phase's energy over the monoclinic's at 0 K, against the heats of that change in hot HfO2 and ZrO2: 28% too high on 2 values (mark 30%); the change is 98% off. This missed our marks. Whether the dopants with which one lab found a high remanent polarisation (Y, La, Sr, Ba, Nd, Sm and Er) favour polar over monoclinic HfO2, at 6.25%, more than those with a low one (Al, Ga, In, Mg, Co and Ni): 42 of 42 pairs go the right way. This met our marks. The order within either group wasn't tested. Which way HfO2's phases move with more Y, Sr, Ba, Mg or Ce, against experiment: 5 of 6 go the right way. This met our marks. The wrong one is Mg's."], "members": [{"member": "Hf0.5Zr0.5O2", "r²SCAN+rVV10": -25.0, "r²SCAN": -23.7, "PBEsol": -23.7, "LDA": -25.4, "HSE06": -27.9}, {"member": "HfO2", "r²SCAN+rVV10": -25.2, "r²SCAN": -24.2, "PBEsol": -24.1, "LDA": -25.4, "HSE06": -34.7}, {"member": "ZrO2", "r²SCAN+rVV10": -24.6, "r²SCAN": -23.4, "PBEsol": -23.3, "LDA": -25.2, "HSE06": -21.6}], "agreement": {"margin": 2.0, "all methods": {"on_each_member's_sign": {"agree": 3, "disagree": 0}, "on_each_pair's_order": {"agree": 0, "disagree": 0, "too_close_to_tell": 3}}, "r²SCAN against r²SCAN+rVV10": {"on_each_member's_sign": {"agree": 3, "disagree": 0}, "on_each_pair's_order": {"agree": 0, "disagree": 0, "too_close_to_tell": 3}, "mean_difference": 1.17, "mean_absolute_difference_as_percent_of_the_mean_size": 4.7, "mean_absolute_difference_in_changes_between_members_as_percent_of_their_mean_size": null}, "PBEsol against r²SCAN+rVV10": {"on_each_member's_sign": {"agree": 3, "disagree": 0}, "on_each_pair's_order": {"agree": 0, "disagree": 0, "too_close_to_tell": 3}, "mean_difference": 1.23, "mean_absolute_difference_as_percent_of_the_mean_size": 4.9, "mean_absolute_difference_in_changes_between_members_as_percent_of_their_mean_size": null}, "LDA against r²SCAN+rVV10": {"on_each_member's_sign": {"agree": 3, "disagree": 0}, "on_each_pair's_order": {"agree": 0, "disagree": 0, "too_close_to_tell": 3}, "mean_difference": -0.4, "mean_absolute_difference_as_percent_of_the_mean_size": 1.6, "mean_absolute_difference_in_changes_between_members_as_percent_of_their_mean_size": null}, "HSE06 against r²SCAN+rVV10": {"on_each_member's_sign": {"agree": 3, "disagree": 0}, "on_each_pair's_order": {"agree": 0, "disagree": 0, "too_close_to_tell": 3}, "mean_difference": -3.13, "mean_absolute_difference_as_percent_of_the_mean_size": 20.6, "mean_absolute_difference_in_changes_between_members_as_percent_of_their_mean_size": null}}}, {"quantity": "the polar phase's gap, in eV", "methods_and_checks": ["DFT, from structures that the learned potential PET-MAD proposed. Each semilocal functional has its own relaxations, and any other method is a single point on those of r²SCAN+rVV10. A film is a bulk cell, strained from its own composition's stress-free polar phase. The gap counts a defect's level. The nearest checks against measurements follow. The HSE06 gap, against a film of Hf0.5Zr0.5O2: 6% too high on 1 value (mark 10%). This met our marks."], "members": [{"member": "Hf0.5Zr0.5O2", "r²SCAN+rVV10": 4.03, "r²SCAN": 4.1, "PBEsol": 3.61, "LDA": 3.58, "HSE06": 5.17}, {"member": "HfO2", "r²SCAN+rVV10": 4.07, "r²SCAN": 4.16, "PBEsol": 3.66, "LDA": 3.6, "HSE06": 5.24}, {"member": "ZrO2", "r²SCAN+rVV10": 3.93, "r²SCAN": 3.99, "PBEsol": 3.52, "LDA": 3.5, "HSE06": 5.07}], "agreement": {"margin": 0.03, "all methods": {"on_each_member's_sign": {"agree": 3, "disagree": 0}, "on_each_pair's_order": {"agree": 2, "disagree": 0, "too_close_to_tell": 1}}, "r²SCAN against r²SCAN+rVV10": {"on_each_member's_sign": {"agree": 3, "disagree": 0}, "on_each_pair's_order": {"agree": 3, "disagree": 0}, "mean_difference": 0.0733, "mean_absolute_difference_as_percent_of_the_mean_size": 1.8, "mean_absolute_difference_in_changes_between_members_as_percent_of_their_mean_size": 21.4}, "PBEsol against r²SCAN+rVV10": {"on_each_member's_sign": {"agree": 3, "disagree": 0}, "on_each_pair's_order": {"agree": 3, "disagree": 0}, "mean_difference": -0.413, "mean_absolute_difference_as_percent_of_the_mean_size": 10.3, "mean_absolute_difference_in_changes_between_members_as_percent_of_their_mean_size": 7.1}, "LDA against r²SCAN+rVV10": {"on_each_member's_sign": {"agree": 3, "disagree": 0}, "on_each_pair's_order": {"agree": 2, "disagree": 0, "too_close_to_tell": 1}, "mean_difference": -0.45, "mean_absolute_difference_as_percent_of_the_mean_size": 11.2, "mean_absolute_difference_in_changes_between_members_as_percent_of_their_mean_size": 28.6}, "HSE06 against r²SCAN+rVV10": {"on_each_member's_sign": {"agree": 3, "disagree": 0}, "on_each_pair's_order": {"agree": 3, "disagree": 0}, "mean_difference": 1.15, "mean_absolute_difference_as_percent_of_the_mean_size": 28.7, "mean_absolute_difference_in_changes_between_members_as_percent_of_their_mean_size": 21.4}}}, {"quantity": "the barrier to uniform reversal by the tetragonal structure, in meV per formula unit", "methods_and_checks": ["DFT, from structures that the learned potential PET-MAD proposed. Each semilocal functional has its own relaxations, and any other method is a single point on those of r²SCAN+rVV10. A film is a bulk cell, strained from its own composition's stress-free polar phase. A barrier is its top over the starting state, so it leaves out the larger climb from any lower structure on the way. Barriers have no measured values. The nearest checks against measurements follow, for r²SCAN+rVV10. The steepest slope of a uniform reversal's energy against its polarisation, on the route where it's least, against the coercive fields along c of (111) HfO2 films with Ce, Y or Zr: 7.7 times as large on 5 values (mark 50%). This missed our marks. Films switch by nuclei and moving walls."], "members": [{"member": "Hf0.5Zr0.5O2", "r²SCAN+rVV10": 51.1, "r²SCAN": 51.5, "PBEsol": 47.5, "LDA": 42.1, "HSE06": 47.4}, {"member": "HfO2", "r²SCAN+rVV10": 69.6, "r²SCAN": 69.7, "PBEsol": 63.5, "LDA": 60.3, "HSE06": 62.3}, {"member": "ZrO2", "r²SCAN+rVV10": 35.2, "r²SCAN": 34.9, "PBEsol": 32.8, "LDA": 27.2, "HSE06": 32.4}], "agreement": {"margin": 2.0, "all methods": {"on_each_member's_sign": {"agree": 3, "disagree": 0}, "on_each_pair's_order": {"agree": 3, "disagree": 0}}, "r²SCAN against r²SCAN+rVV10": {"on_each_member's_sign": {"agree": 3, "disagree": 0}, "on_each_pair's_order": {"agree": 3, "disagree": 0}, "mean_difference": 0.0667, "mean_absolute_difference_as_percent_of_the_mean_size": 0.5, "mean_absolute_difference_in_changes_between_members_as_percent_of_their_mean_size": 2.0}, "PBEsol against r²SCAN+rVV10": {"on_each_member's_sign": {"agree": 3, "disagree": 0}, "on_each_pair's_order": {"agree": 3, "disagree": 0}, "mean_difference": -4.03, "mean_absolute_difference_as_percent_of_the_mean_size": 7.8, "mean_absolute_difference_in_changes_between_members_as_percent_of_their_mean_size": 10.8}, "LDA against r²SCAN+rVV10": {"on_each_member's_sign": {"agree": 3, "disagree": 0}, "on_each_pair's_order": {"agree": 3, "disagree": 0}, "mean_difference": -8.77, "mean_absolute_difference_as_percent_of_the_mean_size": 16.9, "mean_absolute_difference_in_changes_between_members_as_percent_of_their_mean_size": 3.8}, "HSE06 against r²SCAN+rVV10": {"on_each_member's_sign": {"agree": 3, "disagree": 0}, "on_each_pair's_order": {"agree": 3, "disagree": 0}, "mean_difference": -4.6, "mean_absolute_difference_as_percent_of_the_mean_size": 8.9, "mean_absolute_difference_in_changes_between_members_as_percent_of_their_mean_size": 13.1}}}, {"quantity": "the barrier to uniform reversal across the cation planes, in meV per formula unit", "methods_and_checks": ["DFT, from structures that the learned potential PET-MAD proposed. Each semilocal functional has its own relaxations, and any other method is a single point on those of r²SCAN+rVV10. A film is a bulk cell, strained from its own composition's stress-free polar phase. A barrier is its top over the starting state, so it leaves out the larger climb from any lower structure on the way. Barriers have no measured values. The nearest checks against measurements follow, for r²SCAN+rVV10. The steepest slope of a uniform reversal's energy against its polarisation, on the route where it's least, against the coercive fields along c of (111) HfO2 films with Ce, Y or Zr: 7.7 times as large on 5 values (mark 50%). This missed our marks. Films switch by nuclei and moving walls."], "members": [{"member": "Hf0.5Zr0.5O2", "r²SCAN+rVV10": 133.2, "r²SCAN": 142.9, "PBEsol": 133.8, "LDA": 134.2, "HSE06": 157.4}, {"member": "HfO2", "r²SCAN+rVV10": 147.4, "r²SCAN": 157.4, "PBEsol": 145.6, "LDA": 144.9, "HSE06": 166.1}, {"member": "ZrO2", "r²SCAN+rVV10": 119.2, "r²SCAN": 128.9, "PBEsol": 120.5, "LDA": 121.1, "HSE06": 146.7}], "agreement": {"margin": 2.0, "all methods": {"on_each_member's_sign": {"agree": 3, "disagree": 0}, "on_each_pair's_order": {"agree": 3, "disagree": 0}}, "r²SCAN against r²SCAN+rVV10": {"on_each_member's_sign": {"agree": 3, "disagree": 0}, "on_each_pair's_order": {"agree": 3, "disagree": 0}, "mean_difference": 9.8, "mean_absolute_difference_as_percent_of_the_mean_size": 7.4, "mean_absolute_difference_in_changes_between_members_as_percent_of_their_mean_size": 1.1}, "PBEsol against r²SCAN+rVV10": {"on_each_member's_sign": {"agree": 3, "disagree": 0}, "on_each_pair's_order": {"agree": 3, "disagree": 0}, "mean_difference": 0.0333, "mean_absolute_difference_as_percent_of_the_mean_size": 0.9, "mean_absolute_difference_in_changes_between_members_as_percent_of_their_mean_size": 11.0}, "LDA against r²SCAN+rVV10": {"on_each_member's_sign": {"agree": 3, "disagree": 0}, "on_each_pair's_order": {"agree": 3, "disagree": 0}, "mean_difference": 0.133, "mean_absolute_difference_as_percent_of_the_mean_size": 1.4, "mean_absolute_difference_in_changes_between_members_as_percent_of_their_mean_size": 15.6}, "HSE06 against r²SCAN+rVV10": {"on_each_member's_sign": {"agree": 3, "disagree": 0}, "on_each_pair's_order": {"agree": 3, "disagree": 0}, "mean_difference": 23.5, "mean_absolute_difference_as_percent_of_the_mean_size": 17.6, "mean_absolute_difference_in_changes_between_members_as_percent_of_their_mean_size": 31.2}}}, {"quantity": "the barrier on the lowest free path found, in meV per formula unit", "methods_and_checks": ["DFT, from structures that the learned potential PET-MAD proposed. Each semilocal functional has its own relaxations, and any other method is a single point on those of r²SCAN+rVV10. A film is a bulk cell, strained from its own composition's stress-free polar phase. A barrier is its top over the starting state, so it leaves out the larger climb from any lower structure on the way. On a free path the rows of atoms needn't reverse in step, so its barrier depends on the cell's size. The main method is r²SCAN+rVV10. The other methods have only the saddle that is highest in the main one. Barriers have no measured values. The nearest checks against measurements follow, for r²SCAN+rVV10. The steepest slope of a uniform reversal's energy against its polarisation, on the route where it's least, against the coercive fields along c of (111) HfO2 films with Ce, Y or Zr: 7.7 times as large on 5 values (mark 50%). This missed our marks. Films switch by nuclei and moving walls."], "members": [{"member": "Hf0.5Zr0.5O2", "note": "Its own record lists a doubt. In PET-MAD the free path passes through a structure 35 meV per formula unit below both polar states. The barrier that is given counts from the start, and the climb out of that structure is larger.", "r²SCAN+rVV10": 30.6, "r²SCAN": 29.4, "PBEsol": 27.5, "LDA": 31.9, "HSE06": 31.7}, {"member": "HfO2", "r²SCAN+rVV10": 30.0, "r²SCAN": 30.4, "PBEsol": 28.6, "LDA": 30.5, "HSE06": 31.8}, {"member": "ZrO2", "r²SCAN+rVV10": 25.9, "r²SCAN": 27.0, "PBEsol": 24.0, "LDA": 16.7, "HSE06": 24.9}], "agreement": {"margin": 2.0, "all methods": {"on_each_member's_sign": {"agree": 3, "disagree": 0}, "on_each_pair's_order": {"agree": 2, "disagree": 0, "too_close_to_tell": 1}}, "r²SCAN against r²SCAN+rVV10": {"on_each_member's_sign": {"agree": 3, "disagree": 0}, "on_each_pair's_order": {"agree": 2, "disagree": 0, "too_close_to_tell": 1}, "mean_difference": 0.1, "mean_absolute_difference_as_percent_of_the_mean_size": 3.1, "mean_absolute_difference_in_changes_between_members_as_percent_of_their_mean_size": 48.9}, "PBEsol against r²SCAN+rVV10": {"on_each_member's_sign": {"agree": 3, "disagree": 0}, "on_each_pair's_order": {"agree": 2, "disagree": 0, "too_close_to_tell": 1}, "mean_difference": -2.13, "mean_absolute_difference_as_percent_of_the_mean_size": 7.4, "mean_absolute_difference_in_changes_between_members_as_percent_of_their_mean_size": 36.2}, "LDA against r²SCAN+rVV10": {"on_each_member's_sign": {"agree": 3, "disagree": 0}, "on_each_pair's_order": {"agree": 2, "disagree": 0, "too_close_to_tell": 1}, "mean_difference": -2.47, "mean_absolute_difference_as_percent_of_the_mean_size": 12.7, "mean_absolute_difference_in_changes_between_members_as_percent_of_their_mean_size": 223.4}, "HSE06 against r²SCAN+rVV10": {"on_each_member's_sign": {"agree": 3, "disagree": 0}, "on_each_pair's_order": {"agree": 2, "disagree": 0, "too_close_to_tell": 1}, "mean_difference": 0.633, "mean_absolute_difference_as_percent_of_the_mean_size": 4.5, "mean_absolute_difference_in_changes_between_members_as_percent_of_their_mean_size": 59.6}}}, {"quantity": "the polarisation that reverses by the tetragonal structure, in μC/cm²", "methods_and_checks": ["DFT, from structures that the learned potential PET-MAD proposed. Each semilocal functional has its own relaxations, and any other method is a single point on those of r²SCAN+rVV10. A film is a bulk cell, strained from its own composition's stress-free polar phase. The nearest checks against measurements follow, for r²SCAN+rVV10. The polarisation by the tetragonal route, against spontaneous ones inferred from Y-doped HfO2 films: 12% off on 3 values (mark 20%). This met our marks. That polarisation, against √3 times the remanent one of (111) HfO2 films with Ce, Y or Zr: 2.1 times as large on 5 values (mark 20%); the changes are 46% off; 2 of 2 go the right way. This missed our marks. A remanent value counts only the part of a film that is polar and switches."], "members": [{"member": "Hf0.5Zr0.5O2", "r²SCAN+rVV10": 54.4, "r²SCAN": 53.3, "PBEsol": 55.0, "LDA": 55.6}, {"member": "HfO2", "r²SCAN+rVV10": 55.2, "r²SCAN": 53.8, "PBEsol": 55.4, "LDA": 57.0}, {"member": "ZrO2", "r²SCAN+rVV10": 54.5, "r²SCAN": 53.3, "PBEsol": 55.0, "LDA": 55.2}], "agreement": {"margin": 0.3, "all methods": {"on_each_member's_sign": {"agree": 3, "disagree": 0}, "on_each_pair's_order": {"agree": 2, "disagree": 0, "too_close_to_tell": 1}}, "r²SCAN against r²SCAN+rVV10": {"on_each_member's_sign": {"agree": 3, "disagree": 0}, "on_each_pair's_order": {"agree": 2, "disagree": 0, "too_close_to_tell": 1}, "mean_difference": -1.23, "mean_absolute_difference_as_percent_of_the_mean_size": 2.3, "mean_absolute_difference_in_changes_between_members_as_percent_of_their_mean_size": 37.5}, "PBEsol against r²SCAN+rVV10": {"on_each_member's_sign": {"agree": 3, "disagree": 0}, "on_each_pair's_order": {"agree": 2, "disagree": 0, "too_close_to_tell": 1}, "mean_difference": 0.433, "mean_absolute_difference_as_percent_of_the_mean_size": 0.8, "mean_absolute_difference_in_changes_between_members_as_percent_of_their_mean_size": 50.0}, "LDA against r²SCAN+rVV10": {"on_each_member's_sign": {"agree": 3, "disagree": 0}, "on_each_pair's_order": {"agree": 2, "disagree": 0, "too_close_to_tell": 1}, "mean_difference": 1.23, "mean_absolute_difference_as_percent_of_the_mean_size": 2.3, "mean_absolute_difference_in_changes_between_members_as_percent_of_their_mean_size": 137.5}}}, {"quantity": "the polarisation that reverses across the cation planes, in μC/cm²", "methods_and_checks": ["DFT, from structures that the learned potential PET-MAD proposed. Each semilocal functional has its own relaxations, and any other method is a single point on those of r²SCAN+rVV10. A film is a bulk cell, strained from its own composition's stress-free polar phase. The nearest checks against measurements follow, for r²SCAN+rVV10. The polarisation by the tetragonal route, against spontaneous ones inferred from Y-doped HfO2 films: 12% off on 3 values (mark 20%). This met our marks. That polarisation, against √3 times the remanent one of (111) HfO2 films with Ce, Y or Zr: 2.1 times as large on 5 values (mark 20%); the changes are 46% off; 2 of 2 go the right way. This missed our marks. A remanent value counts only the part of a film that is polar and switches."], "members": [{"member": "Hf0.5Zr0.5O2", "r²SCAN+rVV10": 64.9, "r²SCAN": 65.6, "PBEsol": 65.0, "LDA": 66.1}, {"member": "HfO2", "r²SCAN+rVV10": 65.5, "r²SCAN": 66.3, "PBEsol": 65.5, "LDA": 66.0}, {"member": "ZrO2", "r²SCAN+rVV10": 63.9, "r²SCAN": 64.6, "PBEsol": 64.1, "LDA": 65.6}], "agreement": {"margin": 0.3, "all methods": {"on_each_member's_sign": {"agree": 3, "disagree": 0}, "on_each_pair's_order": {"agree": 2, "disagree": 0, "too_close_to_tell": 1}}, "r²SCAN against r²SCAN+rVV10": {"on_each_member's_sign": {"agree": 3, "disagree": 0}, "on_each_pair's_order": {"agree": 3, "disagree": 0}, "mean_difference": 0.733, "mean_absolute_difference_as_percent_of_the_mean_size": 1.1, "mean_absolute_difference_in_changes_between_members_as_percent_of_their_mean_size": 6.3}, "PBEsol against r²SCAN+rVV10": {"on_each_member's_sign": {"agree": 3, "disagree": 0}, "on_each_pair's_order": {"agree": 3, "disagree": 0}, "mean_difference": 0.1, "mean_absolute_difference_as_percent_of_the_mean_size": 0.2, "mean_absolute_difference_in_changes_between_members_as_percent_of_their_mean_size": 12.5}, "LDA against r²SCAN+rVV10": {"on_each_member's_sign": {"agree": 3, "disagree": 0}, "on_each_pair's_order": {"agree": 2, "disagree": 0, "too_close_to_tell": 1}, "mean_difference": 1.13, "mean_absolute_difference_as_percent_of_the_mean_size": 1.7, "mean_absolute_difference_in_changes_between_members_as_percent_of_their_mean_size": 75.0}}}]}